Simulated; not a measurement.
{"material": "amorphous Si₅₃B₂₅Sr₂₂ oxynitride with 42% N", "nominal_atomic_percent": {"B": 10.56, "N": 24.26, "O": 33.5, "Si": 22.38, "Sr": 9.29}, "how_its_cells_were_made": "The learned potential PET-MAD-S 1.6 cooled 6 melts of about 102 atoms (starting temperature 3900 to 4400 K) at 110 to 120 K/ps, with its pressure corrected to DFT's, to 45% of their starting temperature, and then to 300 K in a few ps. VASP, in r²SCAN+rVV10 without spin, then relaxed each glass's atoms and volume at 0 K. Springs kept the hot anions from pairing. So fast a quench leaves more disorder than a real glass has, and the composition may really crystallise or unmix.", "caution": "Some of these results are doubtful; see the notes after them.", "cell": "Number 6 of 6. One cell's values scatter about the glass's.", "atoms_in_the_cell": {"B": 11, "N": 25, "O": 34, "Si": 23, "Sr": 9}, "structure": {"method": "A learned potential's quench, last relaxed in r²SCAN+rVV10 by our DFT code.", "cubic_cell_side_angstrom": 11.119, "positions_angstrom": {"B": [[8.73, 5.73, 4.76], [0.11, 7.1, 7.34], [3.51, 6.08, 6.71], [8.33, 10.05, 3.71], [7.1, 3.74, 8.87], [0.85, 7.62, 10.36], [10.27, 9.45, 10.47], [2.57, 6.11, 10.55], [1.97, 7.95, 5.8], [8.1, 9.06, 9.26], [4.46, 9.63, 0.52]], "N": [[9.33, 1.43, 8.42], [6.71, 3.82, 10.17], [7.25, 3.82, 7.6], [8.32, 6.05, 3.39], [7.39, 8.43, 8.19], [2.0, 2.38, 10.35], [7.61, 0.03, 3.86], [0.68, 8.06, 6.5], [10.92, 3.75, 9.4], [8.03, 1.89, 5.8], [9.18, 8.54, 10.12], [3.51, 10.3, 10.67], [7.46, 10.79, 6.71], [5.24, 0.62, 5.14], [8.17, 3.32, 2.92], [9.98, 10.84, 10.69], [2.78, 6.74, 5.86], [8.81, 5.09, 0.78], [0.52, 8.97, 10.63], [11.05, 6.52, 10.12], [5.07, 10.27, 8.3], [7.7, 10.45, 9.41], [8.91, 8.88, 3.44], [10.06, 3.44, 6.62], [7.94, 1.44, 11.08]], "O": [[0.9, 1.9, 7.8], [2.22, 7.95, 2.11], [3.18, 5.76, 0.57], [6.77, 7.95, 2.1], [10.09, 11.1, 6.17], [10.76, 2.08, 0.61], [10.53, 4.63, 2.95], [1.13, 0.64, 4.32], [1.21, 11.02, 0.91], [0.67, 5.82, 7.65], [5.49, 2.99, 3.82], [5.91, 2.63, 1.31], [2.21, 7.4, 10.31], [9.96, 7.27, 7.92], [1.24, 2.93, 3.1], [0.86, 4.3, 0.75], [5.08, 10.23, 1.54], [4.31, 5.42, 7.48], [2.37, 9.03, 5.04], [3.49, 1.23, 3.09], [4.82, 8.27, 0.27], [1.36, 10.98, 9.28], [6.21, 6.07, 0.3], [5.28, 1.44, 10.14], [6.82, 7.81, 4.82], [9.72, 6.36, 5.37], [3.06, 2.5, 5.04], [7.97, 4.75, 5.4], [10.12, 0.06, 2.25], [2.0, 5.41, 2.86], [2.19, 5.15, 9.62], [4.54, 6.69, 2.43], [8.2, 6.01, 9.53], [3.38, 1.16, 8.49]], "Si": [[1.79, 10.22, 10.69], [7.7, 7.61, 3.46], [10.53, 2.68, 8.04], [5.58, 7.22, 1.25], [6.53, 2.2, 10.95], [6.66, 10.02, 8.05], [8.84, 0.73, 6.89], [8.73, 0.62, 9.86], [4.39, 0.13, 9.4], [2.93, 6.54, 2.03], [9.51, 7.0, 9.5], [0.88, 4.33, 2.33], [2.13, 1.77, 3.84], [8.37, 3.48, 6.36], [6.63, 2.99, 2.69], [7.56, 5.27, 10.9], [6.89, 0.6, 5.35], [10.78, 0.48, 0.87], [4.45, 1.81, 4.35], [0.58, 5.24, 9.18], [1.86, 1.4, 9.05], [0.58, 3.07, 10.84], [8.89, 4.78, 2.37]], "Sr": [[4.05, 3.56, 9.27], [7.55, 10.27, 1.1], [4.66, 9.41, 3.93], [9.88, 1.7, 3.97], [9.11, 8.73, 6.16], [0.65, 9.45, 3.11], [1.35, 10.69, 6.58], [6.61, 6.37, 7.0], [0.63, 5.07, 5.35]]}}, "density": {"method": "The volume that VASP's r²SCAN+rVV10 gave after the learned potential's quench.", "known_error": "It was 4% from the measured density (root mean square) in 45 oxide glasses and dense films.", "g_per_cm3": 2.96}, "thermal_conductivity": {"method": "Calculated by the harmonic theory of Allen and Feldman, in r²SCAN+rVV10 without spin, by our plane-wave PAW DFT code. That relaxed the cell's atoms again at its volume, to 0.003 eV/Å, and found its force constants by perturbation theory, at 500 eV and Γ. They were interpolated to 4×4×4 wavevectors, with the long-ranged forces of the Born charges. A mode's diffusivity sums its couplings to the others by the heat flux, and we gave that sum's delta function a Gaussian's standard deviation of 1.5 meV, which is four spacings of the lower half of the modes. The modes have Bose–Einstein statistics, and the structure is frozen at every temperature. Anharmonicity, the long free paths of sound waves, any electrons' heat and a film's interfaces are left out.", "known_error": "It usually reads low, and it failed its check on films. For about 55 bulk oxide glasses at room temperature, it gave a median 0.8 of the measured value, and 0.65 to 1.1 for eight in ten. About a quarter of those were measured as diffusivities, which we multiplied by our own heat capacities. For 19 oxide and nitride films the median was 0.8 too, but that range was 0.5 to 1.6, and it predicted the changes between one laboratory's films no better than assuming none. In–Zn and In–Ga–Zn oxides read 0.45 to 0.75, and no oxide of Hf or Zr could be checked. Other temperatures are nearly unchecked, and the cold values can be much lower still, as Si₃N₄'s was at 100 K.", "at_300_k_w_per_m_k": 0.694, "along_x_y_and_z_at_300_k_w_per_m_k": [0.803, 0.722, 0.556], "by_temperature_w_per_m_k": {"100 K": 0.354, "150 K": 0.484, "200 K": 0.577, "250 K": 0.644, "300 K": 0.694, "400 K": 0.762, "500 K": 0.805, "600 K": 0.832}}, "dielectric_response": {"method": "Perturbation theory in r²SCAN+rVV10 by our DFT code, on a shifted 2×2×2 mesh, with the ions' part from the harmonic modes at Γ. One soft mode can dominate that part in a cell.", "known_error": "These weren't themselves checked against measurements. In 356 oxide cells both constants were a median 2% above those of a method in VASP, whose static constant erred by about 25% against measured oxides. That one was 1.6 to 1.8 times too high for five of nine films with much La or Zr, and only 0.4 to 0.6 of the four highest measured constants, those of Nb₂O₅, SrTa₂O₆, LaLuO₃ and a bismuth borate.", "electronic_dielectric_constant": 2.96, "static_dielectric_constant": 7.44, "mean_born_charges_e": {"B": 1.81, "N": -2.08, "O": -1.81, "Si": 3.11, "Sr": 2.46}}, "notes_on_the_results": {"caution": ["In this cell, as last relaxed in r²SCAN+rVV10 by our DFT code, boron has only two neighbours within 2 Å at 3 of 11 sites. The learned potential's fast quench often leaves such atoms, which a real glass needn't have. In r²SCAN+rVV10, cells with them typically have a harmonic mode at 1,800 to 2,100 cm⁻¹, which cells without them lack."]}, "run_times": ["r²SCAN+rVV10 relaxation, perturbation theory with a field and Allen–Feldman sums in our DFT code (102 atoms): 448 s on 16 vCPUs (AMD EPYC)."]}